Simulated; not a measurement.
{"formula": "TiAuZn", "space_group": "P-62m", "property": "Mössbauer parameters", "of": {"nucleus": "197Au"}, "method": {"name": "r²SCAN", "program": "dft", "known_error": "Those of linear gold(I) were 11 to 38% too small, and those of square-planar gold(III) up to 1.9 mm/s off, most of all where the measured one is near zero. These runs use the DFT code's usual PAW data, as the ground state did."}, "notes": ["The hyperfine field rests on the calculated magnetic order, leaves out its orbital and dipolar parts, which can be as large, and isn't given as a value. It has hardly been tested at this nucleus, and may be several times off.", "Spin–orbit coupling is left out, which can move the gradients at and beside Au. In our tests it moved some heavy elements' by next to nothing, and Bi's in Bi₂Se₃ by over half.", "The gradients are those of the magnetic state, whose order, uneven filling of the orbitals or slight distortion can give a site a gradient or an asymmetry that the structure's symmetry forbids.", "The line was fitted to shifts from −1.47 to +2.45 mm/s, so one outside that range may be further off.", "The remaining notes are on the crystal's structure and ground state.", "r²SCAN can give a metal moments that are too large, or that the real one lacks, and can choose the wrong order."], "caution": "The crystal's structure or ground state is in some doubt; see the notes after the results.", "structure": {"cell": {"a": 7.423, "c": 3.031}, "sites": [["Ti", "3f", 0.3751, 0, 0], ["Au", "1a", 0, 0, 0], ["Au", "2d", "1/3", "2/3", 0.5], ["Zn", "3g", 0.7083, 0, 0.5]], "relaxed_in": "r²SCAN", "starting_structure": "a calculated one, made by putting other elements into a structure from the Materials Project or the Crystallography Open Database and relaxing it with the learned potential PET-OMat"}, "values": {"sites": {"Au1": {"isomer_shift_mm_per_s": null, "quadrupole_splitting_mm_per_s": 2.16, "Vzz_1e21_V_per_m2": 20.4, "asymmetry": 0.04, "Vzz_axis": "along c", "contact_hyperfine_field_T": null}, "Au2": {"isomer_shift_mm_per_s": null, "quadrupole_splitting_mm_per_s": 2.62, "Vzz_1e21_V_per_m2": 24.7, "asymmetry": 0.02, "Vzz_axis": "along c", "contact_hyperfine_field_T": null}}}, "ground_state": {"method": "r²SCAN", "program": "dft", "energy_above_hull_meV_per_atom": 13, "magnetic_order": "ferrimagnetic", "kind_of_order_is_decided_in_this_method": false}, "notes_on_the_results": {"notes": ["The parameters are for atoms at rest. Velocities are for the γ ray of 77.3 keV. The splitting has the sign of eQVzz, for the ground level's tabulated quadrupole moment Q of +547 mb (Stone, IAEA, INDC(NDS)-0833, 2021). A site's number counts its element's sites in the structure's order.", "At Au1 the isomer shift comes out as +4.03 mm/s.", "At Au1 the calculation gives a contact hyperfine field of −3.5 T, counted as positive along the crystal's net spin moment.", "At Au2 the isomer shift comes out as +5.17 mm/s.", "At Au2 the calculation gives a contact hyperfine field of −11.0 T, counted as positive along the crystal's net spin moment.", "By Löwdin's projections in the DFT code, Au1's d orbitals hold 9.65 electrons, and dxy + dx²−y² − (dxz + dyz)/2 − dz² is −0.08, with z along the axis of Vzz; Au2's d orbitals hold 9.57 electrons, and dxy + dx²−y² − (dxz + dyz)/2 − dz² is −0.05, with z along the axis of Vzz. These counts move charge from anions to cations, so they compare only between sites with like neighbours, and to about 0.03 electron. A positive imbalance makes Vzz more positive, but uneven p orbitals, which aren't counted, often outweigh it.", "The isomer shift is against a source in Pt, from the density at the nucleus by a straight line that is fitted to the measured shifts of 12 sites. It misses those by nearly a fifth of their range, so the shift isn't given as a value.", "The remaining notes are on the crystal's structure and ground state.", "The crystal lies 13 meV per atom above another structure of this formula, one built by analogy with a form of CeAuZn, in space group P6_3/mmc.", "The magnetic order is undecided, since most of the net moment is that of Ti spins, alone or in chains or layers, on which the other spins' couplings largely cancel, and no order was obtained that differs only in that these alternate."]}, "run_times": {"this_property": ["r²SCAN single point with electric field gradients (9 atoms, 3,267 k-points, spin-polarised): 3.2 min on 16 vCPUs (Intel Xeon).", "r²SCAN single point with electric field gradients on a coarser k-mesh as a check (9 atoms, 1,701 k-points, spin-polarised): 2.2 min on 16 vCPUs (Intel Xeon).", "r²SCAN single point (9 atoms, 768 k-points, spin-polarised): 59 s on 16 vCPUs (AMD EPYC).", "Together these used 1.7 vCPU-hours."]}}